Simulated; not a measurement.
{"series": "CCHC(O)CHC*, on the clean faces of conductors", "what_changes": "the face", "about": "These values are gathered from the members' own records, and the series may have further members that aren't given here. A pair of members is compared in the methods that have both. The methods disagree on it if two put it in opposite orders, each by more than any stated margin, and it's otherwise too close to tell if one is within that margin. Signs are counted likewise. A percentage is null where the mean size is within the margin. Agreement between methods doesn't show that they're right.", "quantities": [{"quantity": "the energy of 5 CH4(g) + H2O(g) → CCHC(O)CHC* + 10 H2(g), in eV", "methods_and_checks": ["Plane-wave PAW DFT. rev-vdW-DF2 made the structures and vibrations, from starts that learned potentials proposed, and r²SCAN+rVV10, optB88-vdW and RPBE are single points on those structures. optB88-vdW is close kin to rev-vdW-DF2, so their agreement shows little, and RPBE has no dispersion, so it binds large fragments too weakly. A star marks what is adsorbed. Each fragment is alone in its cell on a clean face, where a film that grows is crowded and rough. Energies are electronic, with no zero-point energy unless they say so. Against 9 binding energies of H, O and small molecules on Ru, Rh and Ir, derived from measurements, the mean absolute error was 0.33 eV (29% of the mean size) in rev-vdW-DF2, 0.49 (43%) in r²SCAN+rVV10, 0.33 (29%) in optB88-vdW and 0.29 (25%) in RPBE. In rev-vdW-DF2, all of them were too strong. RPBE's error is mostly that of NH₃ and two alkanes, which it binds too weakly or not at all. In rev-vdW-DF2, 7 differences between them of over 0.2 eV (0.61 on average) were 25% off, and 100% had the right sign. So rev-vdW-DF2 missed our pass mark (0.2 eV and 25%, with differences under 50% off and 85% right in sign). Trends between faces are barely tested. No measured case had a halogen, a precursor or a large ligand, or was on Mo or a compound."], "members": [{"member": "Rh(211)", "rev-vdW-DF2": 5.28, "r²SCAN+rVV10": 5.86, "optB88-vdW": 5.36, "RPBE": 7.25}, {"member": "Ru(0001)", "rev-vdW-DF2": 4.78, "r²SCAN+rVV10": 5.32, "optB88-vdW": 4.92, "RPBE": 6.89}], "agreement": {"margin": 0.05, "all methods but RPBE": {"on_each_member's_sign": {"agree": 2, "disagree": 0}, "on_each_pair's_order": {"agree": 1, "disagree": 0}}, "all methods": {"on_each_member's_sign": {"agree": 2, "disagree": 0}, "on_each_pair's_order": {"agree": 1, "disagree": 0}}, "r²SCAN+rVV10 against rev-vdW-DF2": {"on_each_member's_sign": {"agree": 2, "disagree": 0}, "on_each_pair's_order": {"agree": 1, "disagree": 0}, "mean_difference": 0.56, "mean_absolute_difference_as_percent_of_the_mean_size": 11.1, "mean_absolute_difference_in_changes_between_members_as_percent_of_their_mean_size": 8.0}, "optB88-vdW against rev-vdW-DF2": {"on_each_member's_sign": {"agree": 2, "disagree": 0}, "on_each_pair's_order": {"agree": 1, "disagree": 0}, "mean_difference": 0.11, "mean_absolute_difference_as_percent_of_the_mean_size": 2.2, "mean_absolute_difference_in_changes_between_members_as_percent_of_their_mean_size": 12.0}, "RPBE against rev-vdW-DF2": {"on_each_member's_sign": {"agree": 2, "disagree": 0}, "on_each_pair's_order": {"agree": 1, "disagree": 0}, "mean_difference": 2.04, "mean_absolute_difference_as_percent_of_the_mean_size": 40.6, "mean_absolute_difference_in_changes_between_members_as_percent_of_their_mean_size": 28.0}}}]}